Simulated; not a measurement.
{"formula": "V2Ni9Sb", "space_group": "P4/mmm", "property": "Mössbauer parameters", "of": {"nucleus": "121Sb"}, "method": {"name": "r²SCAN", "program": "dft", "known_error": "In our tests its isomer shifts missed 16 measured ones by 0.5 mm/s on average, and its quadrupole couplings missed 83 measured ones of various elements, three of them Sb's, by 10% in the median."}, "notes": ["The parameters are for atoms at rest. Velocities are for the γ ray of 37.13 keV. The coupling is eQVzz, for the ground level's tabulated quadrupole moment Q of −543 mb (Stone, IAEA, INDC(NDS)-0833, 2021).", "The hyperfine field rests on the calculated magnetic order, leaves out its orbital and dipolar parts, and isn't given as a value. At Sb in Pd₂MnSb it was 15% too large (Phys. Rev. C 13, OSTI 7362589).", "The isomer shift is against InSb, from the density at the nucleus by a straight line that is fitted to the measured shifts of 16 sites. In our tests that line put InSb itself at +0.47 mm/s, and not at zero. How well it ranks similar crystals hasn't been tested.", "Spin–orbit coupling is left out, which can move the gradients at and beside Sb. In our tests it moved some heavy elements' by next to nothing, and Bi's in Bi₂Se₃ by over half.", "The gradients are those of the magnetic state, whose order, uneven filling of the orbitals or slight distortion can give a site a gradient or an asymmetry that the structure's symmetry forbids."], "caution": "The crystal's structure or ground state is in some doubt; see the notes after the results.", "structure": {"cell": {"a": 3.583, "c": 10.747}, "sites": [["V", "2g", 0, 0, 0.3364], ["Ni", "1c", 0.5, 0.5, 0], ["Ni", "2e", 0, 0.5, 0.5], ["Ni", "2h", 0.5, 0.5, 0.3411], ["Ni", "4i", 0, 0.5, 0.1824], ["Sb", "1a", 0, 0, 0]], "relaxed_in": "r²SCAN", "starting_structure": "a calculated one from the Alexandria database"}, "values": {"sites": {"Sb": {"isomer_shift_mm_per_s": 3.25, "quadrupole_coupling_mm_per_s": -1.87, "Vzz_1e21_V_per_m2": 4.28, "asymmetry": 0, "Vzz_axis": "along c", "contact_hyperfine_field_T": null}}}, "ground_state": {"method": "r²SCAN", "program": "dft", "energy_above_hull_meV_per_atom": 49, "magnetic_order": "antiferromagnetic"}, "notes_on_the_results": {"notes": ["At Sb the calculation gives a contact hyperfine field of zero.", "By Löwdin's projections, Sb's valence shell holds 1.60 s and 3.76 p electrons, of which the p orbital along the axis of Vzz holds 1.28 electrons, and the two across it 1.24 each on average. These counts move charge from anions to cations, so they compare only between sites with like neighbours, and to about 0.03 electron. In our tests an imbalance of under 0.2 electron followed the gradient poorly. In a few test crystals an s electron was worth about −19 mm/s of shift, and a p electron +1.", "The remaining notes are on the crystal's structure and ground state.", "DFT often gives a metal weak moments that the real one lacks, so this one's may not be real."]}, "run_times": {"this_property": ["r²SCAN single point with electric field gradients, 2 runs (24 atoms, spin-polarised): 49 s (300 k-points) and 84 s (648 k-points) on 16 vCPUs (AMD EPYC).", "r²SCAN single point (24 atoms, 300 k-points, spin-polarised): 73 s on 16 vCPUs (AMD EPYC).", "Together these used 55 vCPU-minutes."]}}